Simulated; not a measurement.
{"formula": "C10H13NO2S", "space_group": "P-1", "property": "orbital make-up of the electronic states", "method": {"name": "r²SCAN+rVV10, with Löwdin's projections of the states", "program": "our DFT code", "known_error": "In our tests on 61 crystals, our DFT code and VASP agreed within 0.05 eV on a centre and 1 point on a share nine times in ten, but another choice of orbitals often changes a share by 10 to 60% of itself, and typically moves a centre by 0.1 eV, or by 0.3 for an early metal's d and 0.7 for a metal's p."}, "notes": ["Our DFT code projects the states on free atoms' orbitals, made orthogonal by Löwdin's method, and our own script averages over energy, so counts and shares are approximate.", "A shell's centre is the mean energy of the middle 80% of its filled states, over all its element's atoms, and its marks are the means around their 10% and 90% points. Its count includes its share of the bonds, so a formally empty shell has one too.", "Energies are from the valence-band top, and states are counted down to −12 eV. A shell may have gaps between its marks, so its centre is a mean and needn't be a level. Weight in a distant band can pull a mark far out, and the centre too.", "The shares of the highest filled and the lowest empty state are means over any states that are degenerate with them. Those within 0.3 eV can differ, since a flatter band nearby can outweigh that state.", "The rest of the states lies in shells that aren't named, such as most elements' outer s, or in no orbital, as between the atoms.", "The remaining notes are on the crystal's structure and ground state.", "In a crystal of molecules, the gap in r²SCAN+rVV10 was typically 35 to 45% narrower than by G₀W₀ in our tests."], "caution": "Some of these results are doubtful; see the notes after them.", "structure": {"cell": {"a": 7.239, "b": 8.222, "c": 9.335, "alpha": 87.37, "beta": 74.75, "gamma": 69.55}, "sites": [["C", "2i", 0.0801, 0.2259, 0.4397], ["C", "2i", 0.0908, 0.0817, 0.6679], ["C", "2i", 0.1086, 0.8096, 0.2655], ["C", "2i", 0.1188, 0.6626, 0.4962], ["C", "2i", 0.1858, 0.0986, 0.5208], ["C", "2i", 0.2117, 0.683, 0.3481], ["C", "2i", 0.2302, 0.5244, 0.5843], ["C", "2i", 0.2818, 0.4392, 0.9848], ["C", "2i", 0.3837, 0.157, 0.8457], ["C", "2i", 0.3681, 0.2671, 0.9744], ["H", "2i", 0.1221, 0.4835, 0.6697], ["H", "2i", 0.1548, 0.2409, 0.3254], ["H", "2i", 0.1318, 0.0997, 0.9806], ["H", "2i", 0.1813, 0.8228, 0.1501], ["H", "2i", 0.2163, 0.5122, 0.8995], ["H", "2i", 0.3297, 0.2391, 0.7586], ["H", "2i", 0.3156, 0.5749, 0.6402], ["H", "2i", 0.2749, 0.5133, 0.0802], ["H", "2i", 0.3381, 0.4114, 0.5133], ["H", "2i", 0.3411, 0.0144, 0.4714], ["H", "2i", 0.366, 0.5966, 0.2964], ["H", "2i", 0.4322, 0.1984, 0.0621], ["H", "2i", 0.5425, 0.0734, 0.7978], ["O", "2i", 0.0993, 0.84, 0.8608], ["O", "2i", 0.4254, 0.8319, 0.6822], ["N", "2i", 0.264, 0.0431, 0.8993], ["S", "2i", 0.228, 0.9309, 0.7765]], "relaxed_in": "r²SCAN+rVV10", "starting_structure": "a measured one from the Crystallography Open Database"}, "values": {"filled_shells": {"C 2p": {"electrons_per_atom": 3.0, "centre_eV": -4.09, "lower_mark_eV": -8.5, "upper_mark_eV": -0.6}, "H 1s": {"electrons_per_atom": 0.7, "centre_eV": -5.15, "lower_mark_eV": -9.8, "upper_mark_eV": -2.2}, "O 2p": {"electrons_per_atom": 4.8, "centre_eV": -3.21, "lower_mark_eV": -6.8, "upper_mark_eV": -1.7}, "N 2p": {"electrons_per_atom": 4.0, "centre_eV": -4.5, "lower_mark_eV": -9.8, "upper_mark_eV": -0.6}, "S 3p": {"electrons_per_atom": 1.5, "centre_eV": -7.02, "lower_mark_eV": -10.1, "upper_mark_eV": -3.8}}, "shares_within_0.3_eV_of_the_valence_band_top_percent": {"C 2p": 77, "N 2p": 13, "H 1s": 6, "O 2p": 3, "the rest": 1}, "shares_within_0.3_eV_of_the_conduction_band_bottom_percent": {"C 2p": 79, "S 3p": 4, "H 1s": 4, "O 2p": 3, "N 2p": 3, "the rest": 8}, "shares_of_the_highest_filled_state_percent": {"C 2p": 78, "N 2p": 13, "H 1s": 5, "O 2p": 4, "the rest": 1}, "shares_of_the_lowest_empty_state_percent": {"C 2p": 76, "H 1s": 5, "S 3p": 5, "O 2p": 3, "N 2p": 3, "the rest": 9}}, "ground_state": {"method": "r²SCAN+rVV10", "program": "our DFT code", "energy_above_hull_meV_per_atom": 207, "magnetic_order": "none"}, "notes_on_the_results": {"notes": ["What a shell has below the lowest energy that is counted, as in the 2s bands of N, O and F, is left out, so its count can be short. That limit may run through a band here, so the marks and centres of S 3p may depend on it.", "The remaining notes are on the crystal's structure and ground state.", "Its volume ends 6% smaller than in the measured structure from which it began. The calculation leaves out thermal and zero-point expansion."]}, "run_times": {"this_property": ["Our DFT code, r²SCAN+rVV10 single point with density of states (54 atoms, 48 k-points, 504-point k-mesh for the density of states): 88 s on 16 vCPUs (AMD EPYC)."]}}